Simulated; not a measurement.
{"material": "amorphous Si₇₉Zr₁₆Al₅ oxynitride with 46% N", "family": "silicate glasses and oxynitrides", "design": {"base": "Si", "second": "Al", "second_percent": 5, "third": "Zr", "third_percent": 16, "fourth": null, "fourth_percent": 0, "nitrogen": 46}, "nominal_atomic_percent": {"Al": 1.92, "N": 28.35, "O": 33.28, "Si": 30.32, "Zr": 6.14}, "method": "One cell of this glass, which learned potentials quenched from the melt and DFT then relaxed. One cell's values scatter about the glass's. Springs kept the hot anions from pairing. So fast a quench leaves more disorder than a real glass has, and the composition may really crystallise or unmix. VASP then calculated the cells in r²SCAN+rVV10 at one k-point, without spin. A learned potential proposes how the ions follow a strain or a field, and directions in which it slides are pinned. That can leave one cell's modulus a fifth too high. The moduli are Voigt's averages, an upper bound. Neighbours are counted within 1.32 times the cation's usual distance to its three nearest anions, and their means are over the cations. The mean bond length averages each kind of bond's median. The formation energy is from the elements' crystals and molecules, with no correction. The electrons' responses are plain r²SCAN's. The spectrum is of independent electrons on a finer mesh, with the empty bands raised by HSE06's shift. Tauc's line is fitted where α is 30,000 to 200,000 per cm, and no gap is given where it ends well below the cells' lowest transitions. The index is at 633 nm, from ε∞ in a finite field, with that spectrum's dispersion.", "check_against_measurements": {"summary": "Against measurements on dense films and bulk glasses of oxides and oxynitrides, this method's mean error, and its root-mean-square error in a change, were: density 1% low and 5% (45 cases); Young's modulus 18% low and 21% (29 cases); index 1% high and 3% (34 cases); dielectric constant κ 3% low and 37% (76 cases); Tauc gap 13% low and 23% (31 cases, and 1 with no value). Over amorphous materials of all sorts, they were 1% high and 2% for 50 bond lengths, and 1% high and 13% for 53 coordination numbers. No formation energy or thermal conductivity was compared.", "properties": {"density": {"bar": "met", "least_change_taken_as_resolved": "12%"}, "Young's modulus": {"bar": "missed, with an error in a change of 21% (23% among films), against a bar of 11% and 64% for predicting no change", "least_change_taken_as_resolved": "26%"}, "refractive index": {"bar": "missed, with an error in a change of 4.1% among films, against a bar of 3.5% and 19% for predicting no change", "least_change_taken_as_resolved": "7%"}, "dielectric constant κ": {"bar": "missed, with an error in a change of 37% (45% among films), against a bar of 15% and 90% for predicting no change", "least_change_taken_as_resolved": "45%"}, "Tauc gap": {"bar": "missed, with an error in a change of 23%, against a bar of 9% and 39% for predicting no change", "least_change_taken_as_resolved": "26%"}, "mean bond length": {"bar": "missed, with an error in a change of 2.7% among films, against a bar of 2% and 22% for predicting no change", "least_change_taken_as_resolved": "4%"}, "mean coordination number": {"bar": "missed, with an error in a change of 13% (15% among films), against a bar of 10% and 69% for predicting no change", "least_change_taken_as_resolved": "17%"}}}, "atoms_in_the_cell": {"Al": 2, "N": 28, "O": 33, "Si": 30, "Zr": 6}, "density_g_per_cm3": 3.21, "youngs_modulus_gpa": 152.398, "mean_coordination": 4.342, "mean_bond_length_angstrom": 1.79, "formation_energy_ev_per_atom": -2.131, "static_dielectric_constant": 7.918, "refractive_index": 1.866, "tauc_gap_ev": 3.731, "bulk_modulus_gpa": 109.116, "shear_modulus_gpa": 60.131, "electronic_dielectric_constant": 3.386, "hse06_gap_between_levels_at_gamma_ev": 3.935, "failures": [], "structure_from_the_learned_potential": {"cubic_cell_side_angstrom": 10.72, "positions_angstrom": {"Al": [[6.234, 7.346, 9.11], [5.522, 6.08, 6.522]], "N": [[5.93, 5.259, 4.946], [7.006, 9.926, 5.994], [3.923, 6.225, 0.601], [3.384, 1.394, 2.819], [5.827, 4.108, 0.507], [5.588, 2.365, 5.644], [0.054, 8.865, 2.956], [8.111, 2.458, 0.927], [3.152, 2.013, 10.671], [4.024, 7.186, 5.943], [1.562, 6.515, 6.734], [2.425, 9.867, 10.588], [5.234, 5.751, 8.916], [3.88, 4.642, 6.484], [5.224, 3.1, 8.541], [7.777, 4.091, 9.414], [10.661, 6.251, 2.134], [6.138, 0.506, 3.651], [3.82, 3.979, 2.29], [9.526, 0.112, 7.187], [8.509, 8.098, 1.336], [5.399, 1.681, 1.366], [9.463, 5.487, 7.482], [2.68, 7.488, 9.5], [0.97, 9.135, 8.277], [7.33, 1.265, 7.677], [2.762, 4.596, 9.195], [6.676, 3.368, 3.243]], "O": [[0.344, 8.149, 0.216], [10.339, 3.786, 10.435], [9.331, 0.095, 1.848], [2.976, 2.339, 8.011], [9.568, 2.703, 8.113], [7.197, 9.2, 9.189], [8.163, 1.521, 5.036], [0.006, 5.104, 5.044], [1.129, 0.39, 4.042], [1.133, 1.028, 1.425], [1.097, 2.908, 3.206], [0.883, 3.957, 7.249], [8.08, 9.291, 3.684], [8.232, 5.995, 3.342], [4.594, 9.759, 1.922], [2.303, 7.78, 1.967], [0.953, 1.266, 9.505], [7.371, 3.844, 6.917], [2.597, 8.923, 4.353], [4.709, 0.427, 8.904], [9.09, 0.715, 9.914], [0.382, 9.242, 5.683], [4.882, 8.303, 8.346], [8.465, 5.189, 0.981], [4.038, 9.71, 6.396], [5.95, 7.968, 0.16], [5.835, 5.88, 2.44], [6.965, 6.938, 7.137], [7.987, 6.877, 9.36], [7.219, 10.396, 0.675], [2.697, 5.322, 4.351], [9.36, 8.137, 7.285], [5.396, 8.718, 4.222]], "Si": [[3.644, 3.889, 7.943], [6.327, 2.596, 7.152], [1.886, 0.74, 0.012], [8.952, 1.183, 8.396], [1.047, 9.502, 4.236], [0.286, 5.35, 6.655], [4.782, 5.129, 1.459], [8.775, 3.879, 0.099], [6.671, 9.736, 4.354], [3.859, 2.469, 1.504], [8.096, 0.434, 6.277], [0.717, 7.747, 1.783], [6.082, 4.366, 9.574], [1.661, 1.405, 2.915], [8.618, 4.076, 7.943], [6.705, 1.967, 4.382], [7.338, 8.837, 0.152], [1.423, 8.695, 9.85], [4.038, 8.693, 5.102], [8.491, 6.901, 7.82], [3.54, 5.992, 9.728], [4.052, 1.821, 9.199], [8.433, 0.779, 0.684], [2.882, 5.926, 5.877], [8.951, 6.432, 1.897], [10.436, 9.346, 7.168], [6.827, 5.209, 3.553], [9.164, 9.303, 2.47], [6.557, 2.88, 1.522], [4.883, 0.493, 2.493]], "Zr": [[3.802, 8.376, 0.749], [1.037, 3.222, 9.103], [2.786, 8.225, 7.559], [5.835, 9.949, 7.779], [4.501, 3.883, 4.483], [0.958, 4.862, 3.384]]}}, "structure_relaxed_by_dft": {"cubic_cell_side_angstrom": 10.694, "positions_angstrom": {"Al": [[6.229, 7.337, 9.095], [5.507, 6.065, 6.549]], "N": [[5.924, 5.238, 4.98], [6.996, 9.913, 5.977], [3.908, 6.206, 0.574], [3.369, 1.375, 2.809], [5.803, 4.117, 0.505], [5.563, 2.351, 5.634], [0.066, 8.829, 2.944], [8.091, 2.456, 0.933], [3.12, 2.017, 10.638], [4.026, 7.17, 5.951], [1.549, 6.516, 6.698], [2.422, 9.845, 10.566], [5.22, 5.738, 8.852], [3.834, 4.612, 6.439], [5.202, 3.088, 8.516], [7.755, 4.07, 9.389], [10.633, 6.226, 2.106], [6.128, 0.507, 3.634], [3.754, 3.977, 2.279], [9.525, 0.123, 7.17], [8.49, 8.082, 1.344], [5.371, 1.693, 1.359], [9.447, 5.471, 7.447], [2.673, 7.479, 9.464], [0.986, 9.128, 8.244], [7.32, 1.258, 7.667], [2.748, 4.579, 9.147], [6.644, 3.373, 3.24]], "O": [[0.336, 8.135, 0.205], [10.32, 3.791, 10.408], [9.317, 0.1, 1.855], [2.956, 2.303, 7.984], [9.559, 2.7, 8.1], [7.187, 9.171, 9.185], [8.153, 1.539, 5.026], [0.039, 5.088, 4.988], [1.127, 0.373, 4.058], [1.117, 1.022, 1.432], [1.09, 2.886, 3.229], [0.896, 3.937, 7.206], [8.083, 9.279, 3.689], [8.199, 6.002, 3.352], [4.593, 9.724, 1.911], [2.307, 7.738, 1.966], [0.923, 1.241, 9.476], [7.353, 3.829, 6.904], [2.594, 8.875, 4.356], [4.713, 0.419, 8.901], [9.065, 0.7, 9.9], [0.363, 9.189, 5.657], [4.863, 8.293, 8.344], [8.416, 5.164, 1.006], [4.061, 9.697, 6.368], [5.94, 7.938, 0.172], [5.77, 5.86, 2.477], [6.95, 6.95, 7.123], [7.976, 6.839, 9.34], [7.187, 10.382, 0.695], [2.719, 5.368, 4.308], [9.339, 8.129, 7.284], [5.398, 8.684, 4.199]], "Si": [[3.609, 3.858, 7.894], [6.31, 2.581, 7.136], [1.863, 0.733, 0.016], [8.945, 1.179, 8.384], [1.046, 9.456, 4.225], [0.288, 5.329, 6.604], [4.74, 5.118, 1.46], [8.751, 3.872, 0.104], [6.664, 9.714, 4.342], [3.822, 2.466, 1.5], [8.094, 0.442, 6.259], [0.719, 7.717, 1.769], [6.062, 4.362, 9.542], [1.651, 1.387, 2.927], [8.603, 4.066, 7.922], [6.689, 1.966, 4.37], [7.321, 8.82, 0.18], [1.421, 8.682, 9.821], [4.046, 8.657, 5.084], [8.479, 6.886, 7.8], [3.522, 5.975, 9.68], [4.041, 1.811, 9.184], [8.412, 0.784, 0.696], [2.867, 5.927, 5.847], [8.924, 6.414, 1.9], [10.418, 9.33, 7.147], [6.8, 5.21, 3.571], [9.155, 9.281, 2.471], [6.535, 2.888, 1.515], [4.873, 0.489, 2.475]], "Zr": [[3.792, 8.349, 0.737], [1.026, 3.201, 9.062], [2.783, 8.234, 7.528], [5.839, 9.923, 7.765], [4.487, 3.883, 4.478], [1.014, 4.847, 3.327]]}}, "run_times": ["melt and quench on the learned potential PET-MAD-S 1.6, 6 runs (99 atoms): 2,876 to 6,557 s each on 4 vCPUs (AMD EPYC, Intel Xeon).", "r²SCAN+rVV10 relaxation in VASP, 6 runs (99 atoms): 186 to 415 s each on 16 vCPUs (AMD EPYC, Intel Xeon).", "r²SCAN response to a field in VASP, 4 runs (99 atoms): 745 to 1,683 s each on 16 vCPUs (AMD EPYC, Intel Xeon).", "r²SCAN+rVV10 force constants in VASP, 4 runs (99 atoms): 307 to 394 s each on 16 vCPUs (Intel Xeon).", "r²SCAN+rVV10 elastic constants in VASP, 5 runs (99 atoms): 519 to 635 s each on 16 vCPUs (AMD EPYC, Intel Xeon).", "HSE06 levels in VASP, 4 runs (99 atoms): 101 to 178 s each on 16 vCPUs (AMD EPYC, Intel Xeon).", "r²SCAN optical spectrum in VASP, 4 runs (99 atoms): 410 to 584 s each on 16 vCPUs (AMD EPYC, Intel Xeon).", "r²SCAN+rVV10 elastic constants in VASP, with no result: 1,055 s on 16 vCPUs (AMD EPYC)."]}